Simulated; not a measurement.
{"series": "the band offsets of Si₃N₄ on the polar faces of Al₀.₂₅Ga₀.₇₅N and of stacks of the same bonding, by the channel's share of Al", "what_changes": "the channel's share of Al", "about": "These values are gathered from the members' own records, and the series may have further members that aren't given here. A pair of members is compared in the methods that have both. The methods disagree on it if two put it in opposite orders, each by more than any stated margin, and it's otherwise too close to tell if one is within that margin. Signs are counted likewise. A percentage is null where the mean size is within the margin. Agreement between methods doesn't show that they're right.", "quantities": [{"quantity": "the barrier for holes at interface 1, in eV", "methods_and_checks": ["Plane-wave PAW DFT, with waves that fade out about a cutoff of 510 eV and end at 561, the one k-point (¼, ¼, ¼) and 0.01 eV of Gaussian smearing. The meta-GGA r²SCAN and the screened hybrid HSE06 each relaxed all the atoms, at a fixed lattice. A layer's band edges are calculated apart, in the same functional on a k-mesh, and lined up by the potential at its inner atoms. They are the bulk material's, and lack a thin layer's confinement, though a monolayer's are those of the lone sheet. A crystal's have r²SCAN's shift from spin–orbit coupling, which nothing else has, and a glass's lie in the tails of its bands. Against 36 measured valence offsets at insulators, HSE06 was 0.73 eV off on average (36% of their size), mostly too low. That missed our marks, but beat predicting no change between like cases. Against 21 measured barriers for electrons, counted from either edge of the channel, HSE06 was 0.62 eV off on average (19% of their size). That missed our marks, but beat predicting no change between like cases. Laboratories differ by over 1 eV on several of these pairs, and many samples have an interlayer that these stacks lack."], "members": [{"member": "0% (from GaN into amorphous Si₃N₄)", "note": "This stack's HSE06 barrier for holes from amorphous Si₃N₄ into GaN, at its (0001) face, is 0.10 eV (23%) over the median of 4 laboratories' measurements, which span 1.6 eV.", "HSE06": -0.53, "HISS": -0.43, "TASK": -0.61, "r²SCAN": -0.59}, {"member": "25% (from Al₀.₂₅Ga₀.₇₅N into amorphous Si₃N₄)", "note": "This stack's HSE06 barrier for holes from Al₀.₂₅Ga₀.₇₅N into amorphous Si₃N₄, at its (0001) face, is 0.83 eV (19% of the latter layer's calculated gap) under one laboratory's measurement.", "HSE06": -0.73, "HISS": -0.66, "TASK": -0.82, "r²SCAN": -0.79}], "agreement": {"margin": 0.05, "HISS against HSE06": {"on_each_member's_sign": {"agree": 2, "disagree": 0}, "on_each_pair's_order": {"agree": 1, "disagree": 0}, "mean_difference": 0.085, "mean_absolute_difference_as_percent_of_the_mean_size": 13.5, "mean_absolute_difference_in_changes_between_members_as_percent_of_their_mean_size": 15.0}, "TASK against HSE06": {"on_each_member's_sign": {"agree": 2, "disagree": 0}, "on_each_pair's_order": {"agree": 1, "disagree": 0}, "mean_difference": -0.085, "mean_absolute_difference_as_percent_of_the_mean_size": 13.5, "mean_absolute_difference_in_changes_between_members_as_percent_of_their_mean_size": 5.0}, "r²SCAN against HSE06": {"on_each_member's_sign": {"agree": 2, "disagree": 0}, "on_each_pair's_order": {"agree": 1, "disagree": 0}, "mean_difference": -0.06, "mean_absolute_difference_as_percent_of_the_mean_size": 9.5, "mean_absolute_difference_in_changes_between_members_as_percent_of_their_mean_size": 0.0}}}, {"quantity": "the barrier for electrons at interface 1, in eV", "methods_and_checks": ["Plane-wave PAW DFT, with waves that fade out about a cutoff of 510 eV and end at 561, the one k-point (¼, ¼, ¼) and 0.01 eV of Gaussian smearing. The meta-GGA r²SCAN and the screened hybrid HSE06 each relaxed all the atoms, at a fixed lattice. A layer's band edges are calculated apart, in the same functional on a k-mesh, and lined up by the potential at its inner atoms. They are the bulk material's, and lack a thin layer's confinement, though a monolayer's are those of the lone sheet. A crystal's have r²SCAN's shift from spin–orbit coupling, which nothing else has, and a glass's lie in the tails of its bands. Against 36 measured valence offsets at insulators, HSE06 was 0.73 eV off on average (36% of their size), mostly too low. That missed our marks, but beat predicting no change between like cases. Against 21 measured barriers for electrons, counted from either edge of the channel, HSE06 was 0.62 eV off on average (19% of their size). That missed our marks, but beat predicting no change between like cases. Laboratories differ by over 1 eV on several of these pairs, and many samples have an interlayer that these stacks lack."], "members": [{"member": "0% (from GaN into amorphous Si₃N₄)", "HSE06": 1.76, "HISS": 1.65, "TASK": 2.01, "r²SCAN": 1.78}, {"member": "25% (from Al₀.₂₅Ga₀.₇₅N into amorphous Si₃N₄)", "note": "This stack's HSE06 barrier for electrons from Al₀.₂₅Ga₀.₇₅N into amorphous Si₃N₄, at its (0001) face, is 0.70 eV (94%) over one laboratory's measurement.", "HSE06": 1.45, "HISS": 1.33, "TASK": 1.65, "r²SCAN": 1.44}], "agreement": {"margin": 0.05, "HISS against HSE06": {"on_each_member's_sign": {"agree": 2, "disagree": 0}, "on_each_pair's_order": {"agree": 1, "disagree": 0}, "mean_difference": -0.115, "mean_absolute_difference_as_percent_of_the_mean_size": 7.2, "mean_absolute_difference_in_changes_between_members_as_percent_of_their_mean_size": 3.2}, "TASK against HSE06": {"on_each_member's_sign": {"agree": 2, "disagree": 0}, "on_each_pair's_order": {"agree": 1, "disagree": 0}, "mean_difference": 0.225, "mean_absolute_difference_as_percent_of_the_mean_size": 14.0, "mean_absolute_difference_in_changes_between_members_as_percent_of_their_mean_size": 16.1}, "r²SCAN against HSE06": {"on_each_member's_sign": {"agree": 2, "disagree": 0}, "on_each_pair's_order": {"agree": 1, "disagree": 0}, "mean_difference": 0.005, "mean_absolute_difference_as_percent_of_the_mean_size": 0.9, "mean_absolute_difference_in_changes_between_members_as_percent_of_their_mean_size": 9.7}}}, {"quantity": "the barrier for holes at interface 2, in eV", "methods_and_checks": ["Plane-wave PAW DFT, with waves that fade out about a cutoff of 510 eV and end at 561, the one k-point (¼, ¼, ¼) and 0.01 eV of Gaussian smearing. The meta-GGA r²SCAN and the screened hybrid HSE06 each relaxed all the atoms, at a fixed lattice. A layer's band edges are calculated apart, in the same functional on a k-mesh, and lined up by the potential at its inner atoms. They are the bulk material's, and lack a thin layer's confinement, though a monolayer's are those of the lone sheet. A crystal's have r²SCAN's shift from spin–orbit coupling, which nothing else has, and a glass's lie in the tails of its bands. Against 36 measured valence offsets at insulators, HSE06 was 0.73 eV off on average (36% of their size), mostly too low. That missed our marks, but beat predicting no change between like cases. Against 21 measured barriers for electrons, counted from either edge of the channel, HSE06 was 0.62 eV off on average (19% of their size). That missed our marks, but beat predicting no change between like cases. Laboratories differ by over 1 eV on several of these pairs, and many samples have an interlayer that these stacks lack."], "members": [{"member": "0% (from GaN into amorphous Si₃N₄)", "note": "This stack's HSE06 barrier for holes from GaN into amorphous Si₃N₄, at its (000-1) face, is 0.51 eV (11% of the latter layer's calculated gap) under the median of 2 laboratories' measurements.", "HSE06": -0.28, "HISS": -0.22, "TASK": -0.37, "r²SCAN": -0.37}, {"member": "25% (from Al₀.₂₅Ga₀.₇₅N into amorphous Si₃N₄)", "HSE06": -0.5, "HISS": -0.45, "TASK": -0.58, "r²SCAN": -0.58}], "agreement": {"margin": 0.05, "HISS against HSE06": {"on_each_member's_sign": {"agree": 2, "disagree": 0}, "on_each_pair's_order": {"agree": 1, "disagree": 0}, "mean_difference": 0.055, "mean_absolute_difference_as_percent_of_the_mean_size": 14.1, "mean_absolute_difference_in_changes_between_members_as_percent_of_their_mean_size": 4.5}, "TASK against HSE06": {"on_each_member's_sign": {"agree": 2, "disagree": 0}, "on_each_pair's_order": {"agree": 1, "disagree": 0}, "mean_difference": -0.085, "mean_absolute_difference_as_percent_of_the_mean_size": 21.8, "mean_absolute_difference_in_changes_between_members_as_percent_of_their_mean_size": 4.5}, "r²SCAN against HSE06": {"on_each_member's_sign": {"agree": 2, "disagree": 0}, "on_each_pair's_order": {"agree": 1, "disagree": 0}, "mean_difference": -0.085, "mean_absolute_difference_as_percent_of_the_mean_size": 21.8, "mean_absolute_difference_in_changes_between_members_as_percent_of_their_mean_size": 4.5}}}, {"quantity": "the barrier for electrons at interface 2, in eV", "methods_and_checks": ["Plane-wave PAW DFT, with waves that fade out about a cutoff of 510 eV and end at 561, the one k-point (¼, ¼, ¼) and 0.01 eV of Gaussian smearing. The meta-GGA r²SCAN and the screened hybrid HSE06 each relaxed all the atoms, at a fixed lattice. A layer's band edges are calculated apart, in the same functional on a k-mesh, and lined up by the potential at its inner atoms. They are the bulk material's, and lack a thin layer's confinement, though a monolayer's are those of the lone sheet. A crystal's have r²SCAN's shift from spin–orbit coupling, which nothing else has, and a glass's lie in the tails of its bands. Against 36 measured valence offsets at insulators, HSE06 was 0.73 eV off on average (36% of their size), mostly too low. That missed our marks, but beat predicting no change between like cases. Against 21 measured barriers for electrons, counted from either edge of the channel, HSE06 was 0.62 eV off on average (19% of their size). That missed our marks, but beat predicting no change between like cases. Laboratories differ by over 1 eV on several of these pairs, and many samples have an interlayer that these stacks lack."], "members": [{"member": "0% (from GaN into amorphous Si₃N₄)", "HSE06": 1.52, "HISS": 1.44, "TASK": 1.77, "r²SCAN": 1.56}, {"member": "25% (from Al₀.₂₅Ga₀.₇₅N into amorphous Si₃N₄)", "HSE06": 1.22, "HISS": 1.12, "TASK": 1.41, "r²SCAN": 1.23}], "agreement": {"margin": 0.05, "HISS against HSE06": {"on_each_member's_sign": {"agree": 2, "disagree": 0}, "on_each_pair's_order": {"agree": 1, "disagree": 0}, "mean_difference": -0.09, "mean_absolute_difference_as_percent_of_the_mean_size": 6.6, "mean_absolute_difference_in_changes_between_members_as_percent_of_their_mean_size": 6.7}, "TASK against HSE06": {"on_each_member's_sign": {"agree": 2, "disagree": 0}, "on_each_pair's_order": {"agree": 1, "disagree": 0}, "mean_difference": 0.22, "mean_absolute_difference_as_percent_of_the_mean_size": 16.1, "mean_absolute_difference_in_changes_between_members_as_percent_of_their_mean_size": 20.0}, "r²SCAN against HSE06": {"on_each_member's_sign": {"agree": 2, "disagree": 0}, "on_each_pair's_order": {"agree": 1, "disagree": 0}, "mean_difference": 0.025, "mean_absolute_difference_as_percent_of_the_mean_size": 1.8, "mean_absolute_difference_in_changes_between_members_as_percent_of_their_mean_size": 10.0}}}]}